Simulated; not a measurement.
{"material": "amorphous Y₀.₉Al₀.₁O₁.₅ on 4H-SiC", "family": "amorphous insulators on GaN and silicon carbide", "design": {"channel": "4H-SiC", "host": "Y", "guest": "Al", "share": 0.1, "nitrogen": 0}, "what": "one cell of amorphous Y₀.₉Al₀.₁O₁.₅", "formula": "Al4Y36O60", "method": "Quenched from the melt with the learned potential PET-MAD, which also gave the vibrations, and relaxed with its cell in r²SCAN (our DFT code). The gap with vibrations is from one snapshot, so its difference from the gap at rest is noisy. A gap is at Γ. It passes over one filled level for every 20 anions, and up to as many empty ones that are spread over fewer than ten atoms. The optical permittivity is from r²SCAN in VASP.", "check_against_measurements": {"summary": "Barriers for holes were compared with 18 photoemission values from three groups, mostly of simple oxides on GaN. A change of insulator within one group's values was 0.63 eV off, against 1.03 eV for predicting no change, but among the metal oxides alone it was hardly better than predicting no change. Barriers for electrons failed the same check (1.6 eV off, no better than no change), and oxynitrides, the interface's own dipole and the other properties are unchecked.", "properties": {"barrier for holes": {"bar": "missed, with an error in a change of 0.63 eV, where 0.5 was allowed and predicting no change gives 1.03", "least_change_taken_as_resolved": "0.65 eV"}}, "failed": {"barrier for electrons": "an error in a change of 1.63 eV, against a bar of 0.50 and 1.60 for predicting no change"}}, "known_limit": "Against 12 measured cases on GaN and SiC, ten of this method's conduction edges were within about 0.8 eV, as often high as low. MgO's was about 3 eV too low, and that of an oxide of Al and Ti 1.5 eV too high. So a change in the barrier for electrons between insulators was no better than predicting none.", "caveats": ["By our own rule, a cell is partly crystallised if its cations' strongest Bragg peak is over half a perfect crystal's. Glassy ones have 0.15 to 0.4 of it, and some lie between.", "The hybrid's gaps of these glasses can miss those of real films by about 2 eV either way. Silica's is 9.9 eV against a measured 8.9 (Afanas'ev and Stesmans, 2000), and MgO's barriers on GaN are 2.3 eV for holes and 0.1 for electrons, against a measured 1.2 and 2.8 (Supardan and colleagues, 2019)."], "quench_ps": 14.1, "partly_crystallised": true, "density_g_cm3": 4.691, "optical_permittivity_zz": 3.63, "gap_ev": {"r2scan": 3.951, "hse06": 4.947, "dielectric_dependent_pbe0": 5.906, "dielectric_dependent_pbe0_with_vibrations": 5.79}, "cations": {"Al": {"anions_around": 4.25, "median_bond_angstrom": 1.774}, "Y": {"anions_around": 6.056, "median_bond_angstrom": 2.276}}, "largest_force_left_ev_angstrom": 0.028, "structure_from_learned_potential": {"lattice_angstrom": [[11.462, 0.0, 0.0], [0.0, 11.462, 0.0], [0.0, 0.0, 11.462]], "sites_fractional": [["Y", 0.4538, 0.526, 0.0278], ["Y", 0.2519, 0.8035, 0.674], ["O", 0.5769, 0.3129, 0.3666], ["Al", 0.1218, 0.2483, 0.0233], ["Y", 0.8889, 0.8243, 0.1459], ["O", 0.5512, 0.6561, 0.3784], ["Y", 0.578, 0.1565, 0.655], ["Y", 0.5668, 0.1134, 0.3407], ["O", 0.2717, 0.6199, 0.6153], ["O", 0.396, 0.4595, 0.4793], ["Y", 0.3544, 0.0755, 0.8394], ["O", 0.138, 0.1725, 0.1557], ["Y", 0.0927, 0.1937, 0.3451], ["Y", 0.3709, 0.6678, 0.4446], ["O", 0.3764, 0.1701, 0.331], ["O", 0.1952, 0.907, 0.1201], ["O", 0.9153, 0.2626, 0.3302], ["Y", 0.7098, 0.9675, 0.8236], ["O", 0.1971, 0.3791, 0.3121], ["O", 0.7757, 0.3689, 0.1376], ["Y", 0.6725, 0.7219, 0.9946], ["Y", 0.141, 0.211, 0.7041], ["Y", 0.8722, 0.211, 0.8376], ["O", 0.2963, 0.8864, 0.8702], ["O", 0.6361, 0.9078, 0.9915], ["O", 0.1869, 0.4025, 0.7062], ["O", 0.979, 0.5121, 0.1869], ["O", 0.795, 0.6494, 0.4336], ["Y", 0.6189, 0.4628, 0.4919], ["O", 0.1959, 0.6193, 0.3596], ["Y", 0.5314, 0.8199, 0.243], ["O", 0.4866, 0.0583, 0.5198], ["Al", 0.6398, 0.3579, 0.2187], ["O", 0.982, 0.7971, 0.3072], ["Al", 0.5349, 0.9115, 0.5312], ["Y", 0.1987, 0.4971, 0.8771], ["Y", 0.1591, 0.5195, 0.1889], ["Y", 0.1002, 0.9647, 0.9062], ["O", 0.3874, 0.1144, 0.0178], ["Y", 0.7343, 0.7363, 0.6265], ["O", 0.9687, 0.2801, 0.6773], ["O", 0.7632, 0.1186, 0.9653], ["Y", 0.1839, 0.4628, 0.495], ["Y", 0.38, 0.3959, 0.6719], ["Y", 0.5752, 0.082, 0.0374], ["Y", 0.3018, 0.0886, 0.5066], ["O", 0.6246, 0.5817, 0.649], ["O", 0.4968, 0.4065, 0.1653], ["O", 0.0815, 0.8258, 0.7692], ["O", 0.9921, 0.0631, 0.7803], ["O", 0.9601, 0.8734, 0.9792], ["O", 0.3637, 0.2058, 0.6895], ["O", 0.9676, 0.2716, 0.0047], ["O", 0.7957, 0.4, 0.5287], ["O", 0.6953, 0.4902, 0.3008], ["O", 0.1751, 0.1649, 0.8993], ["O", 0.8393, 0.999, 0.2148], ["Y", 0.8815, 0.4469, 0.3411], ["Y", 0.8503, 0.2164, 0.5333], ["O", 0.9718, 0.0763, 0.4772], ["O", 0.7109, 0.7404, 0.2026], ["Y", 0.9401, 0.7206, 0.8511], ["O", 0.808, 0.4036, 0.8272], ["O", 0.8743, 0.856, 0.5492], ["O", 0.2118, 0.0202, 0.6658], ["O", 0.6267, 0.9012, 0.6519], ["Y", 0.3919, 0.3517, 0.3172], ["Y", 0.0218, 0.9554, 0.6199], ["O", 0.5448, 0.0765, 0.827], ["O", 0.6274, 0.5404, 0.9618], ["O", 0.0052, 0.5039, 0.4915], ["O", 0.4108, 0.4673, 0.8457], ["O", 0.4014, 0.8351, 0.5445], ["O", 0.9053, 0.6531, 0.6666], ["O", 0.6448, 0.1966, 0.1812], ["O", 0.6177, 0.9023, 0.3995], ["O", 0.5666, 0.3459, 0.6512], ["O", 0.4918, 0.9975, 0.197], ["Y", 0.3003, 0.0644, 0.1795], ["Y", 0.1687, 0.8417, 0.3192], ["O", 0.1865, 0.2461, 0.5111], ["O", 0.1856, 0.3888, 0.0297], ["O", 0.3493, 0.7865, 0.2785], ["O", 0.7584, 0.1352, 0.7032], ["Y", 0.9302, 0.4666, 0.6798], ["O", 0.0156, 0.538, 0.864], ["Y", 0.9794, 0.6993, 0.4818], ["Y", 0.3186, 0.7925, 0.0387], ["Y", 0.8386, 0.1812, 0.1382], ["Al", 0.694, 0.6428, 0.3206], ["O", 0.7155, 0.1126, 0.4602], ["O", 0.7561, 0.7767, 0.818], ["O", 0.1314, 0.8229, 0.5186], ["O", 0.8539, 0.6622, 0.0195], ["Y", 0.8173, 0.9631, 0.4009], ["O", 0.4888, 0.7118, 0.0725], ["O", 0.1979, 0.0246, 0.3563], ["Y", 0.6314, 0.4641, 0.7922], ["Y", 0.8819, 0.4706, 0.0169], ["O", 0.2599, 0.6134, 0.03]]}, "structure_after_r2scan": {"lattice_angstrom": [[11.832, -0.052, 0.079], [-0.052, 11.677, 0.047], [0.079, 0.047, 10.938]], "sites_fractional": [["Y", 0.4519, 0.5324, 0.0278], ["Y", 0.2484, 0.806, 0.6763], ["O", 0.572, 0.3131, 0.3715], ["Al", 0.1191, 0.2506, 0.0223], ["Y", 0.8835, 0.824, 0.1518], ["O", 0.5528, 0.6626, 0.3866], ["Y", 0.5857, 0.1563, 0.6463], ["Y", 0.5601, 0.114, 0.3393], ["O", 0.2612, 0.6232, 0.6266], ["O", 0.3953, 0.4633, 0.4853], ["Y", 0.3559, 0.0725, 0.8334], ["O", 0.1467, 0.1778, 0.1584], ["Y", 0.089, 0.1901, 0.3483], ["Y", 0.3706, 0.6651, 0.4462], ["O", 0.3793, 0.1724, 0.3311], ["O", 0.2023, 0.916, 0.112], ["O", 0.9179, 0.2651, 0.3322], ["Y", 0.7118, 0.9671, 0.8205], ["O", 0.2051, 0.3836, 0.312], ["O", 0.778, 0.3687, 0.1489], ["Y", 0.6744, 0.7207, 0.9907], ["Y", 0.134, 0.2101, 0.7065], ["Y", 0.8736, 0.2073, 0.84], ["O", 0.2978, 0.8863, 0.8665], ["O", 0.638, 0.9067, 0.997], ["O", 0.1964, 0.395, 0.7067], ["O", 0.9817, 0.5082, 0.1862], ["O", 0.798, 0.6537, 0.4268], ["Y", 0.617, 0.4604, 0.4961], ["O", 0.2031, 0.6172, 0.3603], ["Y", 0.5324, 0.8245, 0.2346], ["O", 0.483, 0.0497, 0.5253], ["Al", 0.636, 0.3599, 0.2194], ["O", 0.0008, 0.7837, 0.2908], ["Al", 0.5315, 0.9065, 0.5327], ["Y", 0.1929, 0.5083, 0.8647], ["Y", 0.1574, 0.5184, 0.1869], ["Y", 0.1039, 0.9643, 0.912], ["O", 0.3947, 0.1252, 0.0118], ["Y", 0.7393, 0.7322, 0.6238], ["O", 0.9689, 0.287, 0.6759], ["O", 0.7612, 0.1156, 0.9681], ["Y", 0.1809, 0.4667, 0.4995], ["Y", 0.383, 0.3834, 0.6771], ["Y", 0.5748, 0.0813, 0.0321], ["Y", 0.3041, 0.0929, 0.5088], ["O", 0.6462, 0.5718, 0.6598], ["O", 0.498, 0.4081, 0.1645], ["O", 0.082, 0.8284, 0.7719], ["O", 0.9942, 0.0658, 0.7804], ["O", 0.9648, 0.8716, 0.9861], ["O", 0.3666, 0.1996, 0.6822], ["O", 0.9673, 0.262, 0.0107], ["O", 0.792, 0.3985, 0.5272], ["O", 0.6878, 0.4942, 0.3022], ["O", 0.1766, 0.1607, 0.9026], ["O", 0.837, 0.9984, 0.225], ["Y", 0.8733, 0.4466, 0.3363], ["Y", 0.8511, 0.2185, 0.5312], ["O", 0.963, 0.077, 0.4772], ["O", 0.7052, 0.7421, 0.1997], ["Y", 0.9421, 0.7231, 0.8517], ["O", 0.8063, 0.3966, 0.8359], ["O", 0.8791, 0.8547, 0.5471], ["O", 0.2081, 0.021, 0.668], ["O", 0.6348, 0.8939, 0.6439], ["Y", 0.3911, 0.3522, 0.3194], ["Y", 0.025, 0.9549, 0.615], ["O", 0.5461, 0.0696, 0.8204], ["O", 0.6244, 0.5432, 0.968], ["O", 0.0045, 0.5048, 0.4879], ["O", 0.4186, 0.4647, 0.8475], ["O", 0.4039, 0.8275, 0.5486], ["O", 0.9047, 0.6529, 0.6647], ["O", 0.6408, 0.2005, 0.1775], ["O", 0.6133, 0.91, 0.3936], ["O", 0.5659, 0.3417, 0.6552], ["O", 0.4854, 0.9992, 0.1947], ["Y", 0.3015, 0.0714, 0.175], ["Y", 0.1746, 0.8439, 0.3138], ["O", 0.1847, 0.241, 0.5107], ["O", 0.1718, 0.393, 0.0187], ["O", 0.3513, 0.7851, 0.2688], ["O", 0.7602, 0.134, 0.7032], ["Y", 0.9136, 0.4682, 0.6755], ["O", 0.013, 0.5396, 0.8606], ["Y", 0.9815, 0.6988, 0.475], ["Y", 0.3213, 0.7909, 0.0409], ["Y", 0.8315, 0.181, 0.1467], ["Al", 0.6891, 0.6442, 0.3212], ["O", 0.7064, 0.1229, 0.4643], ["O", 0.7658, 0.7843, 0.8177], ["O", 0.1296, 0.822, 0.5152], ["O", 0.8509, 0.6585, 0.0202], ["Y", 0.7996, 0.9686, 0.4157], ["O", 0.4887, 0.7169, 0.0621], ["O", 0.1983, 0.0255, 0.3583], ["Y", 0.6325, 0.4511, 0.8037], ["Y", 0.8862, 0.4711, 0.0165], ["O", 0.2625, 0.6139, 0.0273]]}, "run_times": ["r²SCAN and HSE06 on the channel's crystal in our DFT code (8 atoms): 8 s on 16 vCPUs (Intel Xeon).", "melt, quench and vibrations of the glass with PET-MAD, 6 runs (100 atoms): 1,407 to 1,757 s each on 4 vCPUs (AMD EPYC).", "r²SCAN relaxation of the glass in our DFT code, 6 runs (100 atoms): 154 to 314 s each on 16 vCPUs (AMD EPYC).", "levels of the glass in our DFT code, once with HSE06 and twice with dielectric-dependent PBE0, 6 runs (100 atoms): 286 to 358 s each on 16 vCPUs (AMD EPYC, Intel Xeon).", "melt and quench of the insulator on the channel with PET-MAD, 10 runs (275 atoms): 812 to 1,615 s each on 16 vCPUs (AMD EPYC, Intel Xeon).", "r²SCAN relaxation of the stack in our DFT code, 10 runs (371 atoms): 208 to 625 s each on 16 vCPUs (AMD EPYC, Intel Xeon)."]}